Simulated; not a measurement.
{"formula": "MgPt3(SO4)6", "space_group": "R3", "property": "relaxed structure and formation energy", "method": {"name": "r²SCAN", "program": "dft", "known_error": "On oxides and halides in our tests, it missed measured formation enthalpies by 0.07 eV per atom and volumes by 1% on average. Its competing phases and elements may have used any of our builds. Put on one zero, their energies agreed within 0.13 meV per atom in nine of ten, but about one magnetic run in fifty ended in another state."}, "notes": ["A learned potential took the relaxation's first steps, and DFT finished it. No distortion of lower symmetry was looked for, except any that an order of spins or orbitals brings, so the crystal may be unstable against one.", "The values with spin–orbit coupling rest on a further run, with no atom moved and the spins started along c. All the others leave it out.", "The hull is built from a list of measured and predicted phases of these elements, in the same method. Most of those were relaxed by a learned potential and then loosely by DFT, which in a few left the potential's cell as it was.", "In our tests the cohesive energies of 22 transition metals missed by 0.4 eV per atom on average, and a compound carries its elements' errors in proportion.", "A label such as Pt1 counts that element's sites, in the structure's order.", "Our list of phases has no other structure of this formula, so none was compared.", "With spin–orbit coupling a gap in r²SCAN is usually too narrow, so it needn't be nearer the real one than the gap without.", "The magnetic orders were compared without spin–orbit coupling, which is strong on Pt, and can change which is lowest.", "r²SCAN can choose the wrong magnetic order, or give one to a crystal that really has none."], "caution": "Some of these results are doubtful; see the notes after them.", "values": {"formation_energy_eV_per_atom": -1.218, "energy_above_hull_meV_per_atom": 16, "cohesive_energy_eV_per_atom": 4.3, "band_gap_eV": 1.09, "gap_is_direct": false, "least_direct_gap_eV": 1.1, "density_g_per_cm3": 4.49, "volume_Å3_per_atom": 12.91, "magnetic_order": "ferromagnetic", "kind_of_order_is_decided_in_this_method": false, "net_moment_μB_per_formula_unit": 2.0, "formation_energy_with_spin_orbit_eV_per_atom": -1.223, "band_gap_with_spin_orbit_eV": 0.87, "dimensions_of_bonding": 3, "is_polar": true, "nearest_neighbours_Å": {"S–O": 1.45, "Pt–O": 1.99, "Mg–O": 2.09}, "neighbours": {"Mg": "6 O (3 at 2.09 and 3 at 2.10 Å) [MgO₆ octahedron, angles 83 to 108°]", "Pt1 and Pt2": "6 O at 1.99 to 2.03 Å [PtO₆ octahedron, angles 85 to 97°]", "Pt3": "6 O (3 at 2.19 and 3 at 2.21 Å) [PtO₆ octahedron, angles 80 to 103°]", "S1 and S2": "4 O at 1.45 to 1.53 Å", "O1 and O2": "1 S at 1.45 Å and 1 Mg at 2.09 to 2.10 Å", "O3, O4, O5, O6, O7 and O8": "1 S at 1.45 to 1.53 Å and 1 Pt at 1.99 to 2.21 Å (S–O–Pt 127 to 149°)"}, "lowest_mixture_of_other_formulas": [{"formula": "Pt(SO4)2", "space_group": "C2/m", "share_of_atoms": 0.485, "formation_energy_eV_per_atom": -1.04, "structure_is_from": "OQMD"}, {"formula": "MgS2O7", "space_group": "P-1", "share_of_atoms": 0.294, "formation_energy_eV_per_atom": -1.793, "structure_is_from": "the Materials Project"}, {"formula": "PtSO4", "space_group": "P4_2/m", "share_of_atoms": 0.176, "formation_energy_eV_per_atom": -0.985, "structure_is_from": "OQMD"}, {"formula": "PtO2", "space_group": "Pnnm", "share_of_atoms": 0.044, "formation_energy_eV_per_atom": -0.625, "structure_is_from": "the Materials Project"}], "energy_above_that_mixture_meV_per_atom": 16}, "structure": {"cell": {"a": 8.155, "c": 22.857}, "sites": [["Mg", "3a", 0, 0, 0.0006], ["Pt", "3a", 0, 0, 0.2002], ["Pt", "3a", 0, 0, 0.5154], ["Pt", "3a", 0, 0, 0.7141], ["S", "9b", 0.0312, 0.3636, 0.2716], ["S", "9b", 0.0318, 0.653, 0.7766], ["O", "9b", 0.0285, 0.8113, 0.056], ["O", "9b", 0.059, 0.2196, 0.9413], ["O", "9b", 0.1006, 0.2416, 0.5611], ["O", "9b", 0.1013, 0.5342, 0.9184], ["O", "9b", 0.1204, 0.433, 0.328], ["O", "9b", 0.1596, 0.7335, 0.4396], ["O", "9b", 0.1837, 0.7585, 0.8229], ["O", "9b", 0.2143, 0.7799, 0.1296]], "relaxed_in": "r²SCAN", "before_relaxation": {"source": "a guess, made by putting other elements into another crystal's structure, and relaxing or resizing it with learned potentials", "space_group": "R3", "cell": {"a": 8.216, "c": 22.298}, "sites": [["Mg", "3a", 0, 0, 0], ["Pt", "3a", 0, 0, 0.2061], ["Pt", "3a", 0, 0, 0.5122], ["Pt", "3a", 0, 0, 0.714], ["S", "9b", 0.0384, 0.3707, 0.2739], ["S", "9b", 0.0439, 0.6698, 0.7766], ["O", "9b", 0.0031, 0.8002, 0.0543], ["O", "9b", 0.0537, 0.2228, 0.945], ["O", "9b", 0.0932, 0.2388, 0.56], ["O", "9b", 0.0961, 0.5358, 0.9266], ["O", "9b", 0.121, 0.4537, 0.3331], ["O", "9b", 0.1675, 0.7157, 0.4387], ["O", "9b", 0.1863, 0.7636, 0.8261], ["O", "9b", 0.1953, 0.7626, 0.125]]}}, "notes_on_the_results": {"notes": ["Through its 6 O, Mg shares corners with 6 S. Through its 6 O, each Pt shares corners with 6 S. Through its 4 O, each S shares corners with 1 Mg and 3 Pt.", "The formation energy is relative to hcp Mg, fcc Pt, orthorhombic S₈ and O₂ molecules.", "The relaxed crystal is itself among the listed phases, one built by analogy with a form of MgCr₃S₆O₂₄.", "The magnetic order is undecided, since the lowest states are too close to rank with confidence. The spins lie 8.2 Å or more apart and hardly couple, so they would be paramagnetic at all but the lowest temperatures.", "The band gap is indirect, from the zone-boundary point k = (0.5, 0, 0.5) to a point near k = (0.4, 0.27, 0.13). At their nearest, the two edges' k-points lie 0.23 Å⁻¹ apart. Both edges of the gap belong to the majority spin. The least direct gap within one spin lies at the zone-boundary point k = (0.5, 0, 0.5). Here k is in the reciprocal axes of the conventional cell.", "Without a U, the gap in r²SCAN of a compound with moments on an open d shell can be several times too narrow."]}, "run_times": {"relaxation_and_ground_state": ["The learned potential PET-MAD, first guess at the structure, which DFT may not use (34 atoms): 27 s on 4 vCPUs (AMD EPYC).", "r²SCAN single point, 9 runs (spin-polarised): from 8 s (34 atoms, 25 k-points, light settings) to 3.2 min (68 atoms, 54 k-points) on 16 vCPUs (AMD EPYC), summing to 6.5 min.", "r²SCAN single point (34 atoms, 25 k-points, light settings): 11 s on 4 vCPUs (AMD EPYC).", "r²SCAN relaxation (34 atoms, 98 k-points, spin-polarised, 11 steps): 1.8 min on 16 vCPUs (AMD EPYC).", "r²SCAN single point with band energies, 4 runs (34 atoms, spin-polarised): from 25 s (16 k-points, bands at 17 k-points) to 78 s (108 k-points, bands at 59 k-points) on 16 vCPUs (AMD EPYC), summing to 3.5 min.", "r²SCAN+SOC single point with band energies, 2 runs (34 atoms, 16 k-points): 2.8 min (bands at 17 k-points) and 38 min (with a search for the band edges over many further k-points) on 16 vCPUs (AMD EPYC).", "r²SCAN single point, 3 runs (34 atoms, 108 k-points): from 16 s to 44 s (spin-polarised) on 16 vCPUs (AMD EPYC), summing to 77 s.", "r²SCAN relaxation, 2 runs (34 atoms): 17 s (25 k-points, 9 steps) and 26 s (98 k-points, 5 steps) on 16 vCPUs (AMD EPYC).", "Together these used 15 vCPU-hours."]}}